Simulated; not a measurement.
{"formula": "V4W", "space_group": "R-3m", "property": "plasma frequency and Fermi velocity", "method": {"name": "r²SCAN", "program": "The DFT code and BoltzTraP2 26.3.1", "known_error": "In our tests on 28 metals, its plasma frequencies missed the measured ones by 13% in the median and were mostly too high, most of all in the magnets Fe and FeSn, at 1.7 and 2.6 times the measured."}, "notes": ["BoltzTraP2 interpolated the bands from 8636 irreducible k-points. The sums over the Fermi surface are at 300 K, without spin–orbit coupling. The plasma frequency is Drude's, unscreened. All electrons are taken to have one mean free path λ, which isn't calculated. Correlations that make electrons heavier are left out.", "These are the figures of the magnetic order that is given, and can change much with that order."], "caution": "The crystal's structure or ground state is in some doubt; see the notes after the results.", "structure": {"cell": {"a": 4.264, "c": 13.153}, "sites": [["V", "6c", 0, 0, 0.1976], ["V", "6c", 0, 0, 0.401], ["W", "3a", 0, 0, 0]], "relaxed_in": "r²SCAN", "starting_structure": "a calculated one from the Alexandria database"}, "values": {"plasma_frequency_eV": 5.4, "rms_fermi_velocity_1e5_m_per_s": 3.52, "resistivity_times_mean_free_path_1e-16_ohm_m2": 6.67, "lowest_plasma_frequency_eV": 4.75, "highest_plasma_frequency_eV": 5.7, "resistivity_times_mean_free_path_along_best_axis_1e-16_ohm_m2": 5.8, "resistivity_times_mean_free_path_along_worst_axis_1e-16_ohm_m2": 9.53}, "ground_state": {"method": "r²SCAN", "program": "dft", "energy_above_hull_meV_per_atom": 3, "magnetic_order": "antiferromagnetic", "kind_of_order_is_decided_in_this_method": false}, "notes_on_the_results": {"notes": ["The plasma frequency is 5.70 eV in the ab plane and 4.75 along c, with a root mean square of 5.40.", "The resistivity times λ is 5.80 × 10⁻¹⁶ Ω m² in the ab plane and 9.53 along c, with a harmonic mean of 6.67.", "The remaining notes are on the crystal's structure and ground state.", "The magnetic order is undecided, since the lowest states are too close to rank with confidence. DFT often gives a metal weak moments that the real one lacks, so this one's may not be real."]}, "run_times": {"this_property": ["r²SCAN single point with band energies, 28 runs (10 atoms, 800 k-points, spin-polarised): from 25 s (bands at 66 k-points) to 81 s (bands at 664 k-points) on 16 vCPUs, summing to 25 min.", "BoltzTraP2, band interpolation and Boltzmann transport, 5 runs (10 atoms, 20 bands): from 7 s (66 irreducible k-points) to 62 s (3,000 irreducible k-points) on 4 vCPUs (AMD EPYC), summing to 1.7 min.", "BoltzTraP2, band interpolation and Boltzmann transport (10 atoms, 20 bands, 8,636 irreducible k-points): 5.5 min on 32 vCPUs (AMD EPYC).", "Together these used 9.8 vCPU-hours."]}}